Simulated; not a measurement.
{"material": "amorphous La₅₆Al₂₇Hf₁₇ oxynitride with 23% N", "family": "amorphous high-κ oxides", "design": {"base": "La", "second": "Al", "second_percent": 27, "third": "Hf", "third_percent": 17, "fourth": null, "fourth_percent": 0, "nitrogen": 23}, "nominal_atomic_percent": {"Al": 11.15, "Hf": 7.02, "La": 23.13, "N": 13.5, "O": 45.2}, "method": "One cell of this glass, which learned potentials quenched from the melt and DFT then relaxed. One cell's values scatter about the glass's. Springs kept the hot anions from pairing. So fast a quench leaves more disorder than a real glass has, and the composition may really crystallise or unmix. VASP then calculated the cells in r²SCAN+rVV10 at one k-point, without spin. A cell counts as relaxed if no force is over 0.15 eV/Å. A learned potential proposes how the ions follow a strain or a field, and directions in which it slides are pinned. That can leave one cell's modulus a fifth too high. The moduli are Voigt's averages, an upper bound. Neighbours are counted within 1.32 times the cation's usual distance to its three nearest anions, and their means are over the cations. The mean bond length averages each kind of bond's median. The formation energy is from the elements' crystals and molecules, whose runs had their own cutoff and k-meshes, with no correction. The electrons' responses are plain r²SCAN's. The spectrum is of independent electrons on a finer mesh, with the empty bands raised by HSE06's shift. Tauc's line is fitted where α is 30,000 to 200,000 per cm, and no gap is given where it ends well below the cells' lowest transitions. The index is at 633 nm, from ε∞ in a finite field, with that spectrum's dispersion.", "check_against_measurements": {"summary": "Against measurements on dense films and bulk glasses of oxides and oxynitrides, this method's mean error, and its root-mean-square error in a change, were: density 1% low and 5% (45 cases); Young's modulus 18% low and 21% (29 cases); index 1% high and 3% (34 cases); dielectric constant κ 3% low and 37% (76 cases); Tauc gap 13% low and 23% (31 cases, and 1 with no value). Over amorphous materials of all sorts, they were 1% high and 2% for 50 bond lengths, and 1% high and 13% for 53 coordination numbers. No formation energy or thermal conductivity was compared.", "properties": {"density": {"bar": "met", "least_change_taken_as_resolved": "12%"}, "Young's modulus": {"bar": "missed, with an error in a change of 21% (23% among films), against a bar of 11% and 64% for predicting no change", "least_change_taken_as_resolved": "26%"}, "refractive index": {"bar": "missed, with an error in a change of 4.1% among films, against a bar of 3.5% and 19% for predicting no change", "least_change_taken_as_resolved": "7%"}, "dielectric constant κ": {"bar": "missed, with an error in a change of 37% (45% among films), against a bar of 15% and 90% for predicting no change", "least_change_taken_as_resolved": "57%"}, "Tauc gap": {"bar": "missed, with an error in a change of 23%, against a bar of 9% and 39% for predicting no change", "least_change_taken_as_resolved": "26%"}, "mean bond length": {"bar": "missed, with an error in a change of 2.7% among films, against a bar of 2% and 22% for predicting no change", "least_change_taken_as_resolved": "4%"}, "mean coordination number": {"bar": "missed, with an error in a change of 13% (15% among films), against a bar of 10% and 69% for predicting no change", "least_change_taken_as_resolved": "17%"}}}, "known_limit": "In the comparison with measurements, five of nine films with much La or Zr had a calculated κ of 1.6 to 1.8 times the measured one, though two of LaLuO₃ had a third too little. So a rise in κ that comes from adding either may not be real.", "atoms_in_the_cell": {"Al": 11, "Hf": 7, "La": 24, "N": 13, "O": 47}, "density_g_per_cm3": 6.031, "youngs_modulus_gpa": 85.469, "mean_coordination": 5.738, "mean_bond_length_angstrom": 2.32, "formation_energy_ev_per_atom": -3.107, "static_dielectric_constant": 19.054, "refractive_index": 2.093, "tauc_gap_ev": 3.931, "bulk_modulus_gpa": 89.267, "shear_modulus_gpa": 31.881, "electronic_dielectric_constant": 4.209, "hse06_gap_between_levels_at_gamma_ev": 3.731, "failures": [], "structure_from_the_learned_potential": {"cubic_cell_side_angstrom": 11.698, "positions_angstrom": {"Al": [[10.217, 4.919, 4.107], [7.254, 5.97, 5.515], [8.265, 7.632, 8.496], [8.209, 1.976, 8.767], [6.94, 3.601, 4.824], [2.917, 2.719, 8.417], [0.611, 7.478, 4.366], [2.602, 8.607, 1.789], [11.074, 10.97, 0.036], [5.825, 3.934, 7.56], [4.604, 6.608, 0.646]], "Hf": [[5.253, 6.606, 9.389], [2.43, 2.325, 4.237], [9.018, 11.233, 2.901], [8.944, 1.762, 11.482], [11.268, 2.708, 2.451], [7.717, 7.25, 11.266], [1.962, 5.67, 9.963]], "La": [[5.01, 0.481, 8.681], [10.68, 8.201, 1.591], [10.204, 10.963, 8.488], [7.008, 10.585, 10.764], [4.19, 6.096, 4.368], [0.653, 10.776, 3.789], [2.935, 0.859, 1.129], [7.333, 0.076, 5.942], [6.276, 1.675, 2.414], [5.885, 3.564, 10.953], [10.494, 1.886, 5.793], [1.947, 0.155, 7.096], [4.295, 10.574, 4.326], [10.132, 4.834, 11.372], [6.637, 8.742, 2.908], [5.76, 8.973, 7.15], [2.353, 8.444, 6.893], [9.341, 8.569, 5.463], [0.381, 1.89, 9.95], [1.252, 4.658, 6.546], [11.278, 7.886, 9.477], [8.932, 4.751, 7.856], [2.553, 10.202, 10.261], [7.722, 5.112, 2.271]], "N": [[2.634, 1.066, 9.213], [4.13, 7.539, 2.105], [5.9, 4.708, 5.927], [3.821, 6.054, 10.789], [7.913, 6.944, 6.867], [6.733, 8.073, 9.547], [6.312, 5.995, 0.29], [1.745, 3.902, 9.134], [8.515, 4.697, 4.815], [9.145, 6.515, 9.727], [1.508, 2.131, 2.409], [9.264, 3.137, 9.777], [10.005, 0.241, 10.595]], "O": [[5.008, 11.6, 6.285], [0.938, 1.059, 5.026], [7.446, 8.911, 0.641], [2.324, 10.354, 5.318], [10.179, 1.282, 3.207], [6.734, 6.736, 3.978], [7.146, 9.452, 5.352], [1.849, 6.698, 5.308], [4.652, 3.001, 8.5], [2.758, 10.35, 2.383], [2.055, 8.644, 0.126], [10.772, 9.285, 11.207], [0.985, 11.691, 11.5], [6.938, 11.131, 3.285], [9.534, 8.796, 8.022], [10.754, 10.677, 1.787], [0.783, 9.796, 8.501], [10.852, 3.952, 6.999], [4.251, 7.112, 7.838], [4.356, 8.37, 5.255], [0.026, 8.91, 5.224], [3.944, 1.202, 3.51], [11.455, 3.648, 4.375], [4.81, 11.007, 10.813], [7.364, 1.928, 4.621], [11.632, 0.985, 7.82], [6.923, 10.777, 8.351], [1.362, 6.698, 8.365], [0.338, 6.073, 11.035], [10.791, 6.591, 4.195], [10.748, 2.589, 0.459], [7.178, 1.397, 10.142], [9.137, 6.619, 0.92], [1.123, 8.142, 2.801], [9.017, 9.121, 3.055], [3.676, 10.019, 8.147], [7.226, 2.858, 7.611], [6.292, 5.013, 8.922], [7.686, 3.216, 0.775], [9.585, 11.117, 4.923], [4.77, 2.211, 0.651], [6.1, 3.851, 3.242], [10.161, 4.505, 2.327], [8.958, 0.962, 7.525], [8.169, 0.441, 1.188], [2.504, 2.566, 6.654], [2.761, 4.235, 4.47]]}}, "structure_relaxed_by_dft": {"cubic_cell_side_angstrom": 11.698, "positions_angstrom": {"Al": [[10.226, 4.914, 4.093], [7.285, 5.975, 5.504], [8.298, 7.615, 8.491], [8.172, 1.948, 8.776], [6.966, 3.606, 4.83], [2.867, 2.741, 8.463], [0.607, 7.477, 4.314], [2.647, 8.577, 1.775], [11.036, 10.942, 0.04], [5.791, 3.93, 7.576], [4.585, 6.574, 0.674]], "Hf": [[5.295, 6.581, 9.486], [2.416, 2.352, 4.184], [9.006, 11.256, 2.93], [8.908, 1.758, 11.491], [11.269, 2.715, 2.431], [7.76, 7.284, 11.271], [1.983, 5.664, 9.98]], "La": [[5.007, 0.542, 8.679], [10.632, 8.193, 1.646], [10.209, 10.975, 8.442], [7.033, 10.598, 10.761], [4.193, 6.107, 4.358], [0.684, 10.755, 3.752], [2.934, 0.843, 1.099], [7.306, 0.12, 5.96], [6.262, 1.685, 2.425], [5.832, 3.568, 10.964], [10.493, 1.875, 5.757], [1.975, 0.181, 7.071], [4.301, 10.572, 4.364], [10.155, 4.821, 11.348], [6.616, 8.759, 2.898], [5.779, 8.962, 7.211], [2.367, 8.421, 6.893], [9.306, 8.592, 5.455], [0.352, 1.874, 9.949], [1.247, 4.671, 6.55], [11.303, 7.879, 9.476], [8.891, 4.72, 7.845], [2.58, 10.204, 10.232], [7.717, 5.116, 2.264]], "N": [[2.621, 1.073, 9.237], [4.16, 7.502, 2.16], [5.952, 4.716, 5.952], [3.866, 5.87, 10.838], [7.936, 6.959, 6.853], [6.778, 8.084, 9.544], [6.325, 6.058, 0.261], [1.659, 3.898, 9.177], [8.526, 4.701, 4.798], [9.177, 6.492, 9.714], [1.527, 2.203, 2.347], [9.232, 3.117, 9.77], [9.917, 0.169, 10.597]], "O": [[4.953, 11.697, 6.277], [0.972, 1.059, 4.982], [7.509, 8.938, 0.657], [2.318, 10.334, 5.332], [10.234, 1.261, 3.216], [6.791, 6.776, 3.98], [7.108, 9.493, 5.384], [1.831, 6.707, 5.281], [4.584, 3.085, 8.559], [2.781, 10.323, 2.355], [2.285, 8.564, 0.057], [10.853, 9.229, 11.262], [0.95, 11.662, 11.496], [6.885, 11.147, 3.294], [9.545, 8.803, 8.021], [10.711, 10.678, 1.795], [0.793, 9.785, 8.471], [10.823, 4.017, 6.938], [4.242, 7.119, 7.976], [4.353, 8.35, 5.322], [11.686, 8.926, 5.116], [3.901, 1.189, 3.47], [11.485, 3.649, 4.344], [4.817, 11.023, 10.801], [7.452, 1.949, 4.599], [11.634, 0.991, 7.777], [6.912, 10.833, 8.35], [1.367, 6.675, 8.359], [0.355, 6.077, 11.03], [10.79, 6.588, 4.135], [10.721, 2.548, 0.447], [7.16, 1.389, 10.173], [9.156, 6.595, 0.907], [1.133, 8.132, 2.739], [8.98, 9.15, 3.087], [3.698, 10.044, 8.128], [7.082, 2.725, 7.64], [6.318, 5.007, 8.917], [7.664, 3.221, 0.774], [9.546, 11.145, 4.958], [4.768, 2.17, 0.645], [6.091, 3.862, 3.267], [10.133, 4.481, 2.316], [8.966, 1.001, 7.51], [8.154, 0.471, 1.235], [2.479, 2.599, 6.696], [2.803, 4.246, 4.503]]}}, "run_times": ["melt and quench on the learned potential PET-MAD-S 1.6 (with VASP's single points, to correct its pressure), 6 runs (97 to 104 atoms): 5,162 to 8,750 s each on 4 vCPUs (AMD EPYC, Intel Xeon).", "r²SCAN+rVV10 relaxation in VASP, 6 runs (97 to 104 atoms): 359 to 2,083 s each on 16 vCPUs (AMD EPYC, Intel Xeon).", "r²SCAN response to a field in VASP, 4 runs (97 to 102 atoms): 2,865 to 5,089 s each on 16 vCPUs (AMD EPYC).", "r²SCAN+rVV10 force constants in VASP, 4 runs (97 to 102 atoms): 1,130 to 1,593 s each on 16 vCPUs (AMD EPYC, Intel Xeon).", "r²SCAN+rVV10 elastic constants in VASP, 6 runs (97 to 104 atoms): 1,346 to 2,719 s each on 16 vCPUs (AMD EPYC, Intel Xeon).", "HSE06 levels in VASP, 4 runs (97 to 102 atoms): 459 to 556 s each on 16 vCPUs (AMD EPYC, Intel Xeon).", "r²SCAN optical spectrum in VASP, 4 runs (97 to 102 atoms): 1,041 to 1,952 s each on 16 vCPUs (AMD EPYC)."]}